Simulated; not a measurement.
{"formula": "NiSn(BO3)2", "space_group": "R-3", "property": "lattice thermal conductivity", "of": {"temperature_K": 600}, "method": {"name": "the phonons' Boltzmann equation with three-phonon, four-phonon and isotope scattering but none by spins, and wave-like tunnelling between branches, on forces from r²SCAN+U", "program": "The DFT code, phono3py 4.13 and FourPhonon 1.3, with our own scripts for the force constants", "known_error": "In our test of r²SCAN near 300 K on 44 crystals that are bonded in three dimensions, it lay typically 13% above single crystals' measured values and 50% above polycrystals', and one in ten was off by a factor of 2. None of those was a metal or a magnet, or held hydrogen."}, "notes": ["The crystal is taken as perfectly ordered, and any mixing of its elements on one kind of site, as in a solid solution, would usually lower the conductivity, and greatly if their masses differ widely.", "The conductivity is a mean over directions, for the perfect lattice as it is at 0 K, whether or not that survives to this temperature.", "The force constants were fitted to the forces in 142 randomly displaced supercells, with Born charges found by perturbation theory with PBEsol+U, on the crystal as relaxed in that, with a U of 6.2 eV on Ni.", "The forces are those of the ferromagnetic state that was calculated, at 0 K. Heat that the spins carry is left out, and so is their scattering of phonons. That scattering would lower the lattice's part, above all where the spins are disordered. In our test at 300 K, MnF₂, MnO and MnTe, and NiO and Fe₂O₃ with a U, came out at 0.7 to 1.4 times their measured conductivities, but Cr₂O₃ at 3.4 times.", "The strongest bonds set the cubic forces' share, which says little of a loosely held atom.", "The carriers' medians are weighted by the heat that each mode carries, and that of the free path needn't be the product of the other two. These medians follow whichever modes still carry the heat, so more scattering can raise them.", "Branches are counted from the lowest at each wavevector.", "The phonons' mesh has 1,089 wavevectors, and a listed mode's share of the heat is that of all its equivalent wavevectors together. The modes nearest Γ also stand for the longer waves that the mesh misses, so their shares, and those of the lowest frequencies, depend on the mesh.", "Tunnelling between branches is in the conductivity, and is left out of the shares of the heat and of the medians.", "The heat capacity and the diffusivity too are the vibrations' alone.", "Wavevectors q are in the reciprocal axes of the conventional cell.", "The values leave out spin–orbit coupling.", "The remaining notes are on the crystal's structure and ground state.", "In our tests on oxides of divalent Mn or Ni, the gap in r²SCAN with a U was mostly too narrow, by up to 1.8 eV.", "r²SCAN+U can choose the wrong magnetic order, or give one to a crystal that really has none."], "caution": "The crystal's structure or ground state is in some doubt; see the notes after the results.", "values": {"conductivity_W_per_m_K": 8.0, "conductivity_by_axis_W_per_m_K": {"a": 8.6, "b": 8.6, "c": 6.8}, "isotopically_pure_conductivity_W_per_m_K": 8.3, "conductivity_in_100_nm_grains_W_per_m_K": 5.7, "conductivity_by_axis_within_one_100_nm_grain_W_per_m_K": {"a": 6.3, "b": 6.3, "c": 4.5}, "frequency_below_which_heat_is_carried_in_100_nm_grains_cm-1": {"50%": 111, "90%": 281}, "percent_of_heat_by_the_lowest_three_branches_in_100_nm_grains": 80, "lattice_thermal_diffusivity_mm2_per_s": 2.2, "isochoric_heat_capacity_MJ_per_m3_K": 3.68, "heat_carriers": {"median_free_path_nm": 27, "median_speed_km_per_s": 3.9, "median_lifetime_ps": 6.3, "percent_of_heat_capacity_that_carries_half_the_heat": 0.88}, "frequency_below_which_heat_is_carried_cm-1": {"50%": 96, "90%": 232}, "percent_of_heat_by_frequency_cm-1": {"0 to 50": 20, "50 to 100": 33, "100 to 150": 29, "150 to 200": 7, "200 to 250": 3, "250 to 300": 3, "300 to 350": 2, "over 350": 4}, "percent_of_heat_by_branch": {"1": 25, "2": 33, "3": 28, "4": 2, "5": 2, "6": 1, "7 to 30": 10}, "modes_that_carry_the_most_heat": [{"branch": 3, "at": "q = (1/11, 0, 0)", "equivalent_wavevectors": 6, "frequency_cm-1": 63, "speed_km_per_s": 8.3, "lifetime_ps": 16, "percent_of_heat": 5.8}, {"branch": 2, "at": "q = (1/11, 0, 0)", "equivalent_wavevectors": 6, "frequency_cm-1": 36, "speed_km_per_s": 4.9, "lifetime_ps": 39, "percent_of_heat": 5.0}, {"branch": 3, "at": "q = (0, 0, 1/3)", "equivalent_wavevectors": 2, "frequency_cm-1": 49, "speed_km_per_s": 6.4, "lifetime_ps": 48, "percent_of_heat": 4.1}, {"branch": 2, "at": "q = (1/11, 0, 1/3)", "equivalent_wavevectors": 6, "frequency_cm-1": 43, "speed_km_per_s": 4.0, "lifetime_ps": 50, "percent_of_heat": 4.0}, {"branch": 1, "at": "q = (0, 1/11, 1/3)", "equivalent_wavevectors": 6, "frequency_cm-1": 44, "speed_km_per_s": 4.1, "lifetime_ps": 32, "percent_of_heat": 2.6}, {"branch": 3, "at": "q = (0, 1/11, 1/3)", "equivalent_wavevectors": 6, "frequency_cm-1": 74, "speed_km_per_s": 6.9, "lifetime_ps": 10, "percent_of_heat": 2.4}, {"branch": 1, "at": "q = (1/11, 0, 1/3)", "equivalent_wavevectors": 6, "frequency_cm-1": 41, "speed_km_per_s": 4.0, "lifetime_ps": 24, "percent_of_heat": 1.8}, {"branch": 3, "at": "q = (1/11, 0, 1/3)", "equivalent_wavevectors": 6, "frequency_cm-1": 80, "speed_km_per_s": 7.5, "lifetime_ps": 5.9, "percent_of_heat": 1.6}], "heat_capacity_weighted_anharmonic_linewidth_percent_of_frequency": 1.9, "cubic_forces_at_classical_thermal_displacements_percent_of_harmonic": 17, "four_phonon_percent_of_heat_carrying_phonons_scattering": 8, "tunnelling_percent_of_conductivity": 5}, "structure": {"cell": {"a": 4.707, "c": 14.809}, "sites": [["Ni", "3a", 0, 0, 0], ["Sn", "3b", 0, 0, 0.5], ["B", "6c", 0, 0, 0.2495], ["O", "18f", -0.0016, 0.2915, 0.7509]], "relaxed_in": "r²SCAN+U (U = 2.4 eV on Ni)", "starting_structure": "a calculated one from the Open Quantum Materials Database"}, "ground_state": {"method": "r²SCAN+U", "program": "dft", "energy_above_hull_meV_per_atom": 0, "magnetic_order": "ferromagnetic", "kind_of_order_is_decided_in_this_method": false}, "notes_on_the_results": {"notes": ["The conductivity would be 8% higher without four-phonon scattering, and 1% higher in the relaxation-time approximation.", "Our own correction for the longest sound waves, which phono3py's mesh samples poorly, gives 12% of the conductivity.", "The grains' walls are taken to scatter every phonon. The conductivity in grains includes 0.38 W/(m K) of tunnelling, which was calculated again with the walls' scattering added to the modes' widths. The values by axis within one grain include tunnelling.", "Tunnelling isn't calculated again for the mean values without four-phonon scattering and with one isotope of each element, but is held at 0.37 W/(m K).", "By the fitted force constants, the lowest optical mode at Γ is 204 cm⁻¹, with 35% of its kinetic energy on Sn, 33% on Ni and 31% on O; and the lowest mode of the waves that double the cell, at q = (0, 0, 3/2), is 105 cm⁻¹, moving the atoms mostly perpendicular to c, with 65% of its kinetic energy on Sn and 28% on O. A mode can be low because its atoms are heavy, so these shares needn't show which atom is held most loosely.", "A separate calculation of its harmonic spectrum, by frozen waves, found no imaginary mode at its own wavevectors.", "The remaining notes are on the crystal's structure and ground state.", "The magnetic order is undecided, since the lowest states are too close to rank with confidence.", "The gap depends on the order: in r²SCAN+U and on the same k-points, another state, with opposed spins and no net moment, has a gap that is 0.15 eV wider."]}, "run_times": {"this_property": ["Drawing of randomly displaced supercells: 1 s on 4 vCPUs (AMD EPYC).", "r²SCAN+U single point, 118 runs (spin-polarised): from 6 s (30 atoms, 18 k-points) to 17 s (50 atoms, 12 k-points) on 16 vCPUs (AMD EPYC), summing to 22 min.", "r²SCAN+U single point, 28 runs (spin-polarised): from 13 s (30 atoms, 12 k-points) to 30 s (40 atoms, 9 k-points) on 4 vCPUs (AMD EPYC), summing to 8.9 min.", "PBEsol+U single point, 2 runs (10 atoms, spin-polarised): 7 s (100 k-points) and 16 s (448 k-points) on 4 vCPUs (AMD EPYC).", "PBEsol+U relaxation (10 atoms, 100 k-points, spin-polarised, 6 steps): 11 s on 4 vCPUs (AMD EPYC).", "PBEsol+U single point with band energies (10 atoms, 448 k-points, bands at 139 k-points, spin-polarised): 8 s on 16 vCPUs (AMD EPYC).", "PBEsol+U single point with band energies (10 atoms, 448 k-points, bands at 31 k-points, spin-polarised): 16 s on 4 vCPUs (AMD EPYC).", "PBEsol+U DFPT permittivity and Born charges with their ground state (10 atoms, 100 k-points, further k-points of its own for the field's response, spin-polarised): 13 s on 16 vCPUs (AMD EPYC).", "phono3py and FourPhonon, phonon Boltzmann transport with three-phonon scattering and randomly sampled four-phonon processes, after a fit of force constants to given forces (10 atoms, 1,089 three-phonon q-points): 4.1 min on 16 vCPUs (AMD EPYC).", "Together these used 7.6 vCPU-hours."]}}